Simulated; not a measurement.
{"formula": "K2PmTbSe4", "space_group": "P2/m", "property": "Bader charges", "method": {"name": "r²SCAN+rVV10, with Bader's analysis of the density", "program": "our DFT code", "known_error": "In our tests on ten compounds of lanthanides with 4f in the core, our DFT code's charge on the lanthanide was 0.03 to 0.08 e higher than VASP's, and no other element's differed by more."}, "notes": ["A Bader charge is not an oxidation state: in a salt it's usually smaller, and in an alloy it also counts how the atoms share the space.", "Our own script averages the atoms' charges, and gives any maximum of the density on a bond between two like atoms of a non-metal or metalloid to those atoms.", "The remaining notes are on the crystal's structure and ground state.", "Pm and Tb are calculated as trivalent, with their 4f electrons held in the core, so those moments and levels are left out. Their PAW files are pslibrary's, regenerated with an added f projector that was set by agreement with VASP.", "The gap in r²SCAN+rVV10 is usually too narrow, but the 4f levels that are left out, above all Pr's and Tb's, can really lie inside a wide gap, and make the real one narrower still."], "values": {"mean_charges_e": {"K": 0.8, "Pm": 1.88, "Tb": 1.9, "Se": -1.34}, "mean_basin_volumes_Å3": {"K": 21.3, "Pm": 19.2, "Tb": 17.2, "Se": 38.9}}, "structure": {"cell": {"a": 7.334, "b": 4.233, "c": 7.948, "beta": 107.91}, "sites": [["K", "1a", 0, 0, 0], ["K", "1e", 0.5, 0.5, 0], ["Pm", "1f", 0, 0.5, 0.5], ["Tb", "1g", 0.5, 0, 0.5], ["Se", "2m", 0.2424, 0, 0.712], ["Se", "2n", 0.2683, 0.5, 0.2905]], "relaxed_in": "r²SCAN+rVV10", "starting_structure": "a calculated one from the Alexandria database"}, "ground_state": {"method": "r²SCAN+rVV10", "program": "our DFT code", "energy_above_hull_meV_per_atom": 2, "magnetic_order_without_4f_moments": "none"}, "run_times": {"this_property": ["Our DFT code, r²SCAN+rVV10 single point with Bader charges (8 atoms, 168 k-points): 39 s on 4 vCPUs (Intel Xeon)."]}}